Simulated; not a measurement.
{"formula": "Sr3V2O8", "space_group": "R-3m", "property": "core-level binding energy in X-ray photoemission", "of": {"line": "Sr 3d5/2"}, "method": {"name": "HSE06 without the valence electrons' spin–orbit coupling, with a core electron taken out of one atom in a supercell of 52 atoms, and the valence electrons relaxed (ΔSCF)", "program": "dft", "known_error": "In our tests without moments, this calculation in HSE06 put 15 measured lines of elements past Ti too low by 0.4 to 2.8 eV, so only differences between one element's crystals should be set against measurements."}, "notes": ["The hole leaves the supercell charged. The DFT code adds 0.64 eV for its periodic images, with the electrons' permittivity of 3.6 that it gives in r²SCAN.", "Counted from the valence band's top, an energy tells as much of that top as of the atom's charge, and a spectrum that is counted from the Fermi level would lie higher.", "The sites of Sr are numbered as the structure lists them, and a value without a site is the mean over its atoms.", "The energies are the calculation's own, with no measured line to set their scale. In the supercell, the DFT code's search for a lower state of the electrons was off. Satellites, vibrations and surfaces are left out.", "The remaining notes are on the crystal's structure and ground state.", "In our tests on thirteen oxides of pentavalent V, the gap in r²SCAN was from 13% narrower than the measured one to 30% wider, and more often wider."], "values": {"binding_energy_from_the_valence_band_top_eV": 129.44, "binding_energy_from_the_valence_band_top_by_site_eV": {"Sr1": 129.55, "Sr2": 129.39}, "counted_from": "the valence band's top"}, "structure": {"cell": {"a": 5.609, "c": 20.12}, "sites": [["Sr", "3a", 0, 0, 0], ["Sr", "6c", 0, 0, 0.202], ["V", "6c", 0, 0, 0.4061], ["O", "6c", 0, 0, 0.3219], ["O", "18h", 0.1659, 0.8341, 0.5652]], "relaxed_in": "r²SCAN", "starting_structure": "a measured one from the Crystallography Open Database"}, "ground_state": {"method": "r²SCAN", "program": "dft", "energy_above_hull_meV_per_atom": 0, "magnetic_order": "none"}, "notes_on_the_results": {"notes": ["The same calculation in plain r²SCAN gives a mean of 131.48 eV. Part of that difference is the core's own, and alike in all of the element's crystals."]}, "run_times": {"this_property": ["HSE06 single point (13 atoms, 36 k-points): 12 s on 16 vCPUs (AMD EPYC).", "r²SCAN DFPT permittivity and Born charges with their ground state (13 atoms, 4×4×4 k-mesh, 4×4×4 k-mesh for the density and further k-points of its own for the field's response): 6 s on 16 vCPUs (AMD EPYC).", "pydefect, image-charge correction: 2 s on 4 vCPUs (AMD EPYC).", "HSE06 ΔSCF core-level binding energy from a ground state and a spin-polarised core-hole run, 2 runs (52 atoms, 9 k-points): 7.8 to 8.9 min each on 16 vCPUs (AMD EPYC).", "r²SCAN single point (13 atoms, 36 k-points): 7 s on 4 vCPUs (AMD EPYC).", "r²SCAN ΔSCF core-level binding energy from a ground state and a spin-polarised core-hole run, 2 runs (52 atoms, 9 k-points): 24 to 40 s each on 16 vCPUs (AMD EPYC).", "Together these used 4.8 vCPU-hours."]}}